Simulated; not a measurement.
{"material": "amorphous Ge₂₇Si₂₂Sb₁₂Se₃₉", "nominal_atomic_percent": {"Ge": 27.0, "Sb": 12.0, "Se": 39.0, "Si": 22.0}, "how_its_cells_were_made": "A learned potential (a NEP) cooled 6 melts of about 100 atoms (starting temperature 1200 K) at 0.7 K/ps, under 0.3 GPa, and another, PET-MAD, annealed them. VASP, in r²SCAN+rVV10 without spin, then relaxed each glass's atoms and volume at 0 K. The melts were cooled under a load, which was chosen to bring six trial glasses near their measured densities. So fast a quench leaves more disorder than a real glass has, and the composition may really crystallise or unmix.", "cells": 6, "density": {"method": "The volume that VASP's r²SCAN+rVV10 gave after the learned potential's quench.", "known_error": "It was about 4% under the measured density in 32 chalcogenide glasses and films.", "g_per_cm3": 4.38}, "thermal_conductivity": {"method": "Calculated by the harmonic theory of Allen and Feldman, in r²SCAN+rVV10 without spin, by our plane-wave PAW DFT code. That relaxed each cell's atoms again at its volume, to 0.003 eV/Å, and found its force constants by perturbation theory, at 300 eV and Γ. They were interpolated to 4×4×4 wavevectors, with the long-ranged forces of the Born charges. Those forces are left out in cells 1, 2, 3 and 5, and the levels there are smeared by 0.05 eV. A mode's diffusivity sums its couplings to the others by the heat flux, and we gave that sum's delta function a Gaussian's standard deviation of 0.48 to 0.5 meV, which is four spacings of the lower half of the modes. The modes have Bose–Einstein statistics, and the structure is frozen at every temperature. Anharmonicity, the long free paths of sound waves, any electrons' heat and a film's interfaces are left out.", "known_error": "It usually reads low, and it failed its check on changes. For about 35 chalcogenide glasses and films at room temperature, it gave a median of about 0.75 of the measured value, and 0.6 to 1.15 for eight in ten. Most bulk selenides read about 0.7, as did Ge₂Sb₂Te₅, the best-measured film, while one laboratory's films and two Te-rich glasses mostly read high. It followed the changes among bulk Ge–Ga–Se glasses, but among like tellurides it did worse than assuming none. Other temperatures are unchecked, and many such glasses soften or crystallise below 600 K.", "numerical_tests": "In tests on about ten chalcogenide cells, another k-point moved the value at 300 K by up to 4%, and the recommended 500 eV by about 1% at most. Leaving out the Born charges' forces lowered it by 2 to 6%. VASP's force constants, with our own sum, gave 7% more in one cell. Twice the atoms moved GeSe₂'s by −1 ± 3%.", "cautions": ["Some of these results are doubtful; see the notes after them."], "at_300_k_w_per_m_k": 0.189, "its_standard_error_over_the_cells": 0.001, "by_cell_at_300_k_w_per_m_k": {"1": 0.186, "2": 0.188, "3": 0.192, "4": 0.185, "5": 0.193, "6": 0.191}, "thermal_diffusivity_at_300_k_mm2_per_s": 0.135, "by_temperature_w_per_m_k": {"100 K": 0.167, "150 K": 0.179, "200 K": 0.185, "250 K": 0.188, "300 K": 0.189, "400 K": 0.191, "500 K": 0.192, "600 K": 0.192}, "notes_on_the_results": {"cautions": ["In cell 6, some interpolated modes away from Γ are imaginary, and are left out.", "In cell 6, halving or doubling the Gaussian changes the value at 100 K by 10%.", "Cell 2: Its response to a field was very uneven, or off by over 10% by the program's estimate, so it was run again without the field.", "Cell 6: It had an imaginary mode of 5.5 cm⁻¹ at Γ, and was pushed along that and relaxed again."]}}, "minimum_thermal_conductivity": {"method": "Cahill and Pohl's formula, for comparison, with the speeds of sound from Voigt's averages of VASP's r²SCAN+rVV10 elastic constants. For those a learned potential proposed how the ions follow a strain.", "known_error": "It reads high. For about 35 chalcogenides, the value at 300 K was a median 1.3 times the measured one, and 1.1 to 2.1 for eight in ten. Such cells' Young's moduli average about 14% under the measured ones, so the speeds are probably a little low.", "longitudinal_and_transverse_speeds_km_per_s": [3.25, 1.82], "at_300_k_w_per_m_k": 0.41, "at_high_temperature_w_per_m_k": 0.43}, "thermodynamics": {"method": "Our harmonic sums over the same r²SCAN+rVV10 modes of our DFT code, at constant volume.", "known_error": "They weren't checked against measurements. They leave out anharmonicity, expansion, the glass transition and the configurational entropy.", "heat_capacity_j_per_g_k": {"100 K": 0.214, "150 K": 0.265, "200 K": 0.293, "250 K": 0.31, "300 K": 0.321, "400 K": 0.333, "500 K": 0.339, "600 K": 0.342}, "vibrational_entropy_at_300_k_j_per_k_and_mole_of_atoms": 35.7, "zero_point_energy_mev_per_atom": 34.2}, "vibrations": {"method": "Our sums over the same harmonic r²SCAN+rVV10 modes and Allen–Feldman diffusivities of our DFT code, with the cells pooled. A participation ratio is 1 where all atoms share a mode's energy equally.", "known_error": "They weren't checked against measurements. In four cells of various glasses, VASP's wavenumbers agreed within about 5 cm⁻¹ (root mean square). So small a cell describes the lowest band poorly, and overstates a localised mode's participation ratio.", "columns": ["per cent of the modes", "their mean diffusivity in mm²/s", "per cent of the conductivity at 300 K", "their mean participation ratio at Γ", "per cent of the infrared intensity at Γ, by the Born charges of cells 4 and 6"], "by_wavenumber_per_cm": {"0 to 50": [9.5, 0.412, 31.6, 0.35, 1.1], "50 to 100": [24.5, 0.216, 42.4, 0.42, 5.0], "100 to 150": [16.7, 0.122, 16.1, 0.37, 6.1], "150 to 200": [11.8, 0.057, 5.1, 0.23, 8.0], "200 to 250": [12.2, 0.028, 2.5, 0.14, 11.5], "250 to 300": [5.6, 0.012, 0.5, 0.07, 5.6], "300 to 350": [3.6, 0.009, 0.2, 0.05, 7.0], "350 to 400": [6.7, 0.021, 0.9, 0.06, 33.0], "400 to 450": [6.6, 0.016, 0.6, 0.06, 17.2], "450 to 500": [2.4, 0.008, 0.1, 0.04, 5.3], "500 to 550": [0.5, 0.001, 0.0, 0.03, 0.1], "550 to 600": [0.1, 0.0, 0.0, 0.02, 0.0]}}, "run_times": ["r²SCAN+rVV10 relaxation, perturbation theory and Allen–Feldman sums in our DFT code, 4 runs (100 atoms): 430 to 758 s each on 16 vCPUs (AMD EPYC).", "r²SCAN+rVV10 relaxation, perturbation theory with a field and Allen–Feldman sums in our DFT code, 3 runs (100 atoms): 826 to 1,949 s each on 16 vCPUs (AMD EPYC)."]}